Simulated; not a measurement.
{"series": "Crystals of Ru with 2 ligands bound by 1 C, 1 ligand bound by 1 I, 1 ligand bound by 5 C", "what_changes": "the ligands, or the crystal's form", "about": "These values are gathered from the members' own records, and the series may have further members that aren't given here. A pair of members is compared in the methods that have both. The methods disagree on it if two put it in opposite orders, each by more than any stated margin, and it's otherwise too close to tell if one is within that margin. Signs are counted likewise. A percentage is null where the mean size is within the margin. Agreement between methods doesn't show that they're right.", "quantities": [{"quantity": "the static energy of sublimation, in kJ/mol", "methods_and_checks": ["Plane-wave PAW DFT in VASP 6.6.1, at 520 eV, without spin–orbit coupling. rev-vdW-DF2 relaxed the crystal, with its cell and in its starting symmetry unless a mode at Γ proved clearly unstable, and the free molecule. r²SCAN-D4, r²SCAN+rVV10 and, in all but the dearest crystals, PBE0-D4 are single points on those structures. The compound is taken to stay this crystal and to evaporate whole: melting, other crystal forms, the loss of a ligand and decomposition weren't calculated, so a value doesn't show that it can be sublimed. In a check against measurements, rev-vdW-DF2 met our marks for enthalpies and temperatures, but missed our mark for changes between like compounds. They're mostly halides, carbonyls, cyclopentadienyls and β-diketonates, with no amide or alkoxide. Some vibrations, single points and gases' shapes were redone after its first scores. On 69 measured crystals the enthalpy's mean error was 13% in rev-vdW-DF2, 13% in r²SCAN-D4, 19% in r²SCAN+rVV10 and 11% in PBE0-D4, with biases of +8%, +3%, +17% and +3%. Part of that is the measurements', as two of one compound differ by 13% on average, in the 39 that have several. In rev-vdW-DF2 the change between 92 like pairs was off by 14 kJ/mol (81% of its mean size), with the right sign in 40 of the 53 changes of 10 kJ/mol or more. On 29, the kelvins at which a measured pressure is reached were off by 8%, 12%, 8% and 12%, in that order of methods, and the pressures by a mean 1.0, 1.6, 1.0 and 1.7 powers of ten. For the 16 metal-organics, hypothetical packings included, log10 of the calculated pressure over the measured one averaged +1.2, +1.9, +0.1 and +2.4, and 9 M(acac)3's entropies of sublimation were 12 to 20% too high, which r²SCAN+rVV10's high enthalpies offset. Hypothetical packings were off by 24% in 25 enthalpies and 15% in 6 temperatures, in rev-vdW-DF2. The worst temperature, ZrBr4's, was off by -44%."], "members": [{"member": "Ru(C5H5)(CO)2I (C5H5 is c1cc[cH-]c1) in P2_1/c, COD 2209473", "rev-vdW-DF2": 101.6, "r²SCAN-D4": 94.3, "r²SCAN+rVV10": 107.2, "PBE0-D4": 99.5}, {"member": "Ru(C5H4Me)(CO)2I (C5H4Me is Cc1cc[cH-]c1) in P-1, COD 7206912", "rev-vdW-DF2": 104.7, "r²SCAN-D4": 96.9, "r²SCAN+rVV10": 110.4, "PBE0-D4": 100.1}], "agreement": {"margin": 2.0, "all methods": {"on_each_member's_sign": {"agree": 2, "disagree": 0}, "on_each_pair's_order": {"agree": 0, "disagree": 0, "too_close_to_tell": 1}}, "r²SCAN-D4 against rev-vdW-DF2": {"on_each_member's_sign": {"agree": 2, "disagree": 0}, "on_each_pair's_order": {"agree": 1, "disagree": 0}, "mean_difference": -7.55, "mean_absolute_difference_as_percent_of_the_mean_size": 7.3, "mean_absolute_difference_in_changes_between_members_as_percent_of_their_mean_size": 16.1}, "r²SCAN+rVV10 against rev-vdW-DF2": {"on_each_member's_sign": {"agree": 2, "disagree": 0}, "on_each_pair's_order": {"agree": 1, "disagree": 0}, "mean_difference": 5.65, "mean_absolute_difference_as_percent_of_the_mean_size": 5.5, "mean_absolute_difference_in_changes_between_members_as_percent_of_their_mean_size": 3.2}, "PBE0-D4 against rev-vdW-DF2": {"on_each_member's_sign": {"agree": 2, "disagree": 0}, "on_each_pair's_order": {"agree": 0, "disagree": 0, "too_close_to_tell": 1}, "mean_difference": -3.35, "mean_absolute_difference_as_percent_of_the_mean_size": 3.2, "mean_absolute_difference_in_changes_between_members_as_percent_of_their_mean_size": 80.6}}}, {"quantity": "the temperature at which the crystal's vapour pressure is 133 Pa, in K", "methods_and_checks": ["Plane-wave PAW DFT in VASP 6.6.1, at 520 eV, without spin–orbit coupling. rev-vdW-DF2 relaxed the crystal, with its cell and in its starting symmetry unless a mode at Γ proved clearly unstable, and the free molecule. r²SCAN-D4, r²SCAN+rVV10 and, in all but the dearest crystals, PBE0-D4 are single points on those structures. The compound is taken to stay this crystal and to evaporate whole: melting, other crystal forms, the loss of a ligand and decomposition weren't calculated, so a value doesn't show that it can be sublimed. Every method shares rev-vdW-DF2's harmonic vibrations. The crystal has no thermal expansion or disorder, which overstates the entropy of sublimation and the pressure. The gas is ideal, with one conformer and any mirror image. Above its melting point the real pressure is the liquid's, which is lower. In a check against measurements, rev-vdW-DF2 met our marks for enthalpies and temperatures, but missed our mark for changes between like compounds. They're mostly halides, carbonyls, cyclopentadienyls and β-diketonates, with no amide or alkoxide. Some vibrations, single points and gases' shapes were redone after its first scores. On 69 measured crystals the enthalpy's mean error was 13% in rev-vdW-DF2, 13% in r²SCAN-D4, 19% in r²SCAN+rVV10 and 11% in PBE0-D4, with biases of +8%, +3%, +17% and +3%. Part of that is the measurements', as two of one compound differ by 13% on average, in the 39 that have several. In rev-vdW-DF2 the change between 92 like pairs was off by 14 kJ/mol (81% of its mean size), with the right sign in 40 of the 53 changes of 10 kJ/mol or more. On 29, the kelvins at which a measured pressure is reached were off by 8%, 12%, 8% and 12%, in that order of methods, and the pressures by a mean 1.0, 1.6, 1.0 and 1.7 powers of ten. For the 16 metal-organics, hypothetical packings included, log10 of the calculated pressure over the measured one averaged +1.2, +1.9, +0.1 and +2.4, and 9 M(acac)3's entropies of sublimation were 12 to 20% too high, which r²SCAN+rVV10's high enthalpies offset. Hypothetical packings were off by 24% in 25 enthalpies and 15% in 6 temperatures, in rev-vdW-DF2. The worst temperature, ZrBr4's, was off by -44%."], "members": [{"member": "Ru(C5H5)(CO)2I (C5H5 is c1cc[cH-]c1) in P2_1/c, COD 2209473", "rev-vdW-DF2": 375.0, "r²SCAN-D4": 346.0, "r²SCAN+rVV10": 397.0, "PBE0-D4": 366.0}, {"member": "Ru(C5H4Me)(CO)2I (C5H4Me is Cc1cc[cH-]c1) in P-1, COD 7206912", "rev-vdW-DF2": 379.0, "r²SCAN-D4": 350.0, "r²SCAN+rVV10": 402.0, "PBE0-D4": 362.0}], "agreement": {"margin": 5.0, "all methods": {"on_each_member's_sign": {"agree": 2, "disagree": 0}, "on_each_pair's_order": {"agree": 0, "disagree": 0, "too_close_to_tell": 1}}, "r²SCAN-D4 against rev-vdW-DF2": {"on_each_member's_sign": {"agree": 2, "disagree": 0}, "on_each_pair's_order": {"agree": 0, "disagree": 0, "too_close_to_tell": 1}, "mean_difference": -29.0, "mean_absolute_difference_as_percent_of_the_mean_size": 7.7, "mean_absolute_difference_in_changes_between_members_as_percent_of_their_mean_size": null}, "r²SCAN+rVV10 against rev-vdW-DF2": {"on_each_member's_sign": {"agree": 2, "disagree": 0}, "on_each_pair's_order": {"agree": 0, "disagree": 0, "too_close_to_tell": 1}, "mean_difference": 22.5, "mean_absolute_difference_as_percent_of_the_mean_size": 6.0, "mean_absolute_difference_in_changes_between_members_as_percent_of_their_mean_size": null}, "PBE0-D4 against rev-vdW-DF2": {"on_each_member's_sign": {"agree": 2, "disagree": 0}, "on_each_pair's_order": {"agree": 0, "disagree": 0, "too_close_to_tell": 1}, "mean_difference": -13.0, "mean_absolute_difference_as_percent_of_the_mean_size": 3.4, "mean_absolute_difference_in_changes_between_members_as_percent_of_their_mean_size": null}}}]}